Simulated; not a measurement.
{"formula": "AgInTe2", "space_group": "I-42d", "property": "the band gap in LAK, TASK, mTASK or HLE17, semilocal stand-ins for a hybrid", "method": {"name": "a meta-GGA made for gaps, starting from the crystal as relaxed in r²SCAN+rVV10", "program": "VASP 6.6.1", "settings": {"functional": "HLE17"}, "run_in": "HLE17", "in_general": "Each meta-GGA is self-consistent on the ground state's structure and magnetic order, without spin–orbit coupling. In our tests against measured gaps, mean errors for s–p semiconductors and wide-gap insulators were: TASK +0.1 and −0.5 eV, mTASK +0.4 and +0.5, LAK −0.2 and −2.4, HLE17 −0.3 and −1.7, and r²SCAN −0.6 and −2.5. All were low for oxides with empty d shells, and TASK averaged −0.7 in oxides and fluorides. VASP gives the levels, and our own scripts find the band edges. Any check in GPAW calls Libxc through a wrapper of our own for LAK and HLE17, and makes some of its PAW files afresh.", "caveats": ["HLE17's authors scaled its exchange and correlation empirically, partly to match semiconductors' measured band gaps, and this crystal may have been among those used."]}, "values": {"band_gap_in_HLE17_in_eV": 0.69, "excess_of_the_least_direct_gap_over_the_band_gap_in_HLE17_in_eV": 0}, "structure": {"cell": {"a": 6.481, "c": 12.74}, "sites": [["Ag", "4a", 0, 0, 0], ["In", "4b", 0, 0, 0.5], ["Te", "8d", 0.2459, 0.25, 0.125]], "relaxed_in": "r²SCAN+rVV10", "starting_structure": "a measured one from the Crystallography Open Database"}, "notes_on_the_results": {"notes": ["Band gap in HLE17, by VASP, on the structure that r²SCAN+rVV10 gave: 0.69 eV, direct, at Γ.", "Band gap in r²SCAN+rVV10 itself, by our DFT code in the ground state: 0.56 eV, direct, at Γ."]}, "run_times": {"this_calculation": ["VASP, HLE17 ground state and band-edge search (8 atoms, 75 k-points): 3.3 min on 16 vCPUs (AMD EPYC)."]}}